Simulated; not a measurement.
{"step": "CCO* → CO* + C*", "face": "Mo(110)", "about": "Part of a network of reactions for the thermal atomic layer deposition of Mo on itself. The slab was cut from the crystal at rev-vdW-DF2's lattice (a = 3.149 Å), and is 6.7 Å thick, with its lowest 50% of atoms held. In rev-vdW-DF2's tests of this slab with Cl, CO and an adatom, a finer k-mesh than the energies' moved an energy of adsorption by up to 0.03 eV (1.5%), a wider cell (where the site was the same) by 0.02 eV (0.8%), and more held layers by 0.02 eV (0.9%), where the percentages are of those energies' mean size. ", "method": "Plane-wave PAW DFT in our DFT code. rev-vdW-DF2 made the structures and vibrations, from starts that learned potentials proposed, and r²SCAN+rVV10, optB88-vdW and RPBE are single points on those structures. optB88-vdW is close kin to rev-vdW-DF2, so their agreement shows little, and RPBE has no dispersion, so it binds large fragments too weakly. A star marks what is adsorbed. Each fragment is alone in its cell on a clean face, where a film that grows is crowded and rough. Energies are electronic, with no zero-point energy unless they say so. The slab is Mo64, with its lowest 32 atoms held, in a cell of 1.12 nm² by 22.5 Å, with a dipole correction. Its k-mesh is 2×2 shifted for structures and 3×3 for energies, which are extrapolated from a Gaussian smearing of 0.2 eV. Each energy had a search for lower electronic states. rev-vdW-DF2's also tested for a magnet, and the other methods have spin only where it found one. Wavenumbers are with the slab held still, so by the reduced mass the stretch of a bond to one of its atoms is too low, by up to about half where that atom is much the lighter. Reactants and products are each at their lowest found, and apart, from runs that aren't among those timed here. Atoms count as bonded within 1.22 times the sum of their covalent radii plus 0.1 Å, and hollows of different stacking aren't told apart.", "search": "The learned potential PET-MAD began 18 scans and 40 guesses with the bonds half made, and refined the lowest, which it also tried at 24 other places. Another learned potential climbed from 32 copies of the lowest tops. DFT tried 3 of the lowest paths, and a lower one may exist. Moves between sites and conformers are taken to be faster than the step. One calculator jumped between all these structures, which is the likely cause of any warning on its trajectory's energy.", "known_errors": ["Against 15 barriers of small molecules on Ru, Rh, Ir and NiAl, derived from measurements (three are those of functionals that match molecular beams, one of them RPBE), the mean absolute error was 0.41 eV (46% of the mean size) in rev-vdW-DF2, 0.50 (55%) in r²SCAN+rVV10, 0.35 (39%) in optB88-vdW and 0.16 (18%) in RPBE. On average rev-vdW-DF2 put the 7 from the gas 0.56 eV (77%) too low, the 5 splittings on the surface 0.29 eV (31%) too low and the 3 recombinations 0.28 eV (22%) too high. In rev-vdW-DF2, 29 differences between them of over 0.2 eV (0.87 on average) were 58% off, and 86% had the right sign. So rev-vdW-DF2 missed our pass mark (0.2 eV and 25%, with differences under 50% off and 85% right in sign). RPBE met it. Trends between faces are barely tested. No measured case had a halogen, a precursor or a large ligand, or was on Mo or a silicide.", "No measured case had B, Si, P, a bare cluster or a C–C scission, and the error in an energy of formation grows with each atom.", "A random 162 steps were searched again on PET-MAD alone, about three times as hard and from another seed. In rev-vdW-DF2 its top was over 0.1 eV lower (about 14% of a typical barrier) in 24, and that much higher in 11. Only 10 of the lower ones were converged saddles that lead to the products, and those were at most 0.5 eV lower.", "As a test of the program alone, VASP made r²SCAN+rVV10 single points on the same structures for 1099 steps of smaller fragments without spin. Its barriers differed from our DFT code's by a mean 0.004 eV (0.6% of their mean size), and by at most 0.03."], "outcome": "The top is a saddle that was converged on DFT's forces, with a negative curvature along its mode. DFT relaxations from its two sides gave the structures before and after it. Those could stop at 0.05 eV/Å, so either may be a shelf and no true minimum.", "top_above_the_reactants_eV": {"rev-vdW-DF2": 0.84, "r²SCAN+rVV10": 0.89, "optB88-vdW": 0.79, "RPBE": 0.64, "range": "0.25 eV, 32% of their mean size (0.10 eV without RPBE)"}, "reaction_energy_eV": {"rev-vdW-DF2": -0.3, "r²SCAN+rVV10": -0.37, "optB88-vdW": -0.3, "RPBE": -0.23, "range": "0.14 eV, 47% of their mean size (0.07 eV without RPBE)", "signs": "agree"}, "rates": {"about": "By transition-state theory, at kT/h over the highest in free energy of the top and the two sides, with no tunnelling, diffusion or count of equivalent paths. Where two fragments meet, a constant is per site, and is to be multiplied by both coverages. The adsorbate's atoms vibrate harmonically on a rigid slab, with imaginary modes and those under 50 cm⁻¹ raised to that, which understates the entropy of what is loosely bound.", "°C": [200, 300, 400], "forward": {"rev-vdW-DF2_zero_point_change_to_the_top_eV": -0.04, "rev-vdW-DF2_prefactor_over_the_top_at_300_°C_per_s": "3.2e+13", "log10_rate_constant_per_s": {"rev-vdW-DF2": [4.9, 6.4, 7.5], "r²SCAN+rVV10": [4.4, 6.1, 7.2], "optB88-vdW": [5.4, 6.9, 7.9], "RPBE": [7.0, 8.2, 9.1], "range": [2.6, 2.1, 1.9], "range_without_RPBE": [1.0, 0.8, 0.7]}}, "backward": {"rev-vdW-DF2_zero_point_change_to_the_top_eV": -0.01, "rev-vdW-DF2_prefactor_over_the_top_at_300_°C_per_s": "8.6e+12", "log10_rate_constant_per_s": {"rev-vdW-DF2": [0.8, 3.0, 4.5], "r²SCAN+rVV10": [-0.4, 1.9, 3.6], "optB88-vdW": [1.4, 3.4, 4.8], "RPBE": [3.8, 5.4, 6.5], "range": [4.2, 3.5, 2.9], "range_without_RPBE": [1.8, 1.5, 1.2]}}}, "in_rev-vdW-DF2": {"apart": {"CCO*": "C to 3 Mo (×2); O to 1 Mo", "C*": "C to 5 Mo", "CO*": "C to 2 Mo; O to 1 Mo"}, "along_the_path": {"before": {"eV_against_the_top_on_the_structures_mesh": -0.75, "parting_C1–C2_Å": 1.33, "bonded": "C to 4 Mo"}, "top": {"eV_against_the_top_on_the_structures_mesh": 0.0, "parting_C1–C2_Å": 1.78, "bonded": "C to 4 Mo; C to 1 Mo"}, "after": {"eV_against_the_top_on_the_structures_mesh": -1.11, "parting_C1–C2_Å": 3.64, "bonded": "C to 5 Mo; C to 3 Mo"}}, "at_the_top": {"bonds_to_the_slab_Å": {"C1–Mo(s)": [2.01, 2.01, 2.35, 2.61], "C2–Mo(s)": [2.09]}, "own_bonds_Å": {"C1–C2": 1.78, "C2–O3": 1.18}, "bader_charge_e": -1.27, "bader_charges_e": {"C1": -0.97, "C2": 0.79, "O3": -1.09}, "work_function_eV": {"clean": 4.84, "with_it": 5.27}, "d_band_centre_of_the_bonded_atoms_when_clean_eV": -0.21, "largest_move_of_a_slab_atom_Å": 0.13, "wavenumbers_cm-1": "389i 48 126 274 377 395 534 612 1819", "structure_Å": "C1 0.00 0.00 1.19; C2 -1.23 0.87 2.13; O3 -1.25 0.88 3.31; Mo(s) -0.82 -1.43 0.02; Mo(s) -1.71 1.21 0.13; Mo(s) 1.93 -1.36 0.08; Mo(s) 1.07 1.25 0.02"}}, "run_times": ["a search for a fragment's poses with the learned potential PET-MAD (67 atoms): 355 s on 16 vCPUs (AMD EPYC).", "a search for a step's saddles with the learned potential PET-MAD (67 atoms): 300 s on 16 vCPUs (AMD EPYC).", "rev-vdW-DF2 search for a saddle and its ends in our DFT code, with the learned potential PET-MAD choosing the steps (67 atoms): 1,218 s on 16 vCPUs (AMD EPYC).", "rev-vdW-DF2 relaxation of a slab in our DFT code (64 atoms): 29 s on 16 vCPUs (AMD EPYC).", "rev-vdW-DF2 single point on a slab in our DFT code, with a search for lower electronic states, 3 runs (64 to 67 atoms): 19 to 385 s each on 16 vCPUs (AMD EPYC).", "r²SCAN+rVV10 single point on a slab in our DFT code, with a search for lower electronic states, 2 runs (64 to 67 atoms): 123 to 193 s each on 16 vCPUs (AMD EPYC).", "optB88-vdW single point on a slab in our DFT code, with a search for lower electronic states, 2 runs (64 to 67 atoms): 37 to 49 s each on 16 vCPUs (AMD EPYC).", "RPBE single point on a slab in our DFT code, with a search for lower electronic states, 2 runs (64 to 67 atoms): 32 to 54 s each on 16 vCPUs (AMD EPYC).", "searches for saddles and their ends with a learned potential, and not DFT (67 atoms): 7 s on one shared H100.", "rev-vdW-DF2 force constants of an adsorbate by finite differences in our DFT code (67 atoms): 365 s on 16 vCPUs (AMD EPYC)."]}